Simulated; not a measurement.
{"formula": "LaNiSi", "space_group": "I4_1md", "property": "phonon spectrum", "method": {"name": "harmonic phonons by finite displacements in r²SCAN", "program": "The DFT code for the forces and phonopy 4.13 for the interpolation, with our own scripts for the force constants and sums", "known_error": "In our tests on crystals that r²SCAN makes metals without moments, the entropy at 298 K was typically 2% from the measured one and at worst 13% too low (13 crystals), the highest optical frequency at Γ, without any longitudinal shift, typically 4% and at worst 14% (14), and the zone's boundary wasn't tested."}, "notes": ["The force constants are from frozen waves at 10 distinct wavevectors, on a superlattice that is at least 11 Å across.", "The electrons are smeared by 0.15 eV, which weakens any anomaly that comes from the Fermi surface.", "The sums over the modes are given whether or not the crystal survives to each temperature, and leave out anharmonicity, thermal expansion and the electrons' part.", "The k-points can move a metal's low modes far: in our tests a denser mesh raised one by half in one metal, and made a large imaginary one real in another.", "An instability that the Fermi surface causes between the calculated wavevectors could be missed, as could a weak one to a uniform strain.", "The Debye temperature is that of a Debye spectrum with the same mean frequency, and can lie far from the usual one, which rests on the sound waves.", "The dispersion's lines are in the reciprocal axes of the conventional cell, and run from Γ up to the wave that doubles the primitive cell. A point with * is interpolated, which is least sure for the lowest branches, and can make a real mode imaginary.", "Wavevectors q are in the reciprocal axes of the conventional cell.", "The remaining notes are on the crystal's structure and ground state.", "A real form can lie above another if it is made at high pressure or temperature. DFT can also misrank two forms, as r²SCAN puts rutile above anatase, and hcp Co above bcc."], "caution": "The crystal's structure or ground state is in some doubt; see the notes after the results.", "values": {"has_imaginary_modes": false, "highest_frequency_cm-1": 311, "optical_frequencies_at_gamma_cm-1": [66, 66, 113, 124, 124, 135, 137, 137, 183, 236, 236, 287, 293, 302, 302], "frequencies_at_zone_boundary_cm-1": {"q = (0, 0, 1)": [41, 41, 55, 55, 98, 98, 117, 117, 132, 132, 144, 144, 237, 237, 285, 285, 303, 303], "q = (1/2, 0, 1/2)": [70, 87, 90, 94, 95, 103, 115, 117, 134, 136, 159, 171, 210, 223, 279, 295, 302, 304], "q = (1/2, 1/2, 0)": [82, 82, 88, 88, 101, 101, 120, 120, 141, 141, 165, 165, 202, 202, 282, 282, 302, 302]}, "dispersion_cm-1": {"(ζ, 0, 0)": {"ζ = 0": [0, 0, 0, 66, 66, 113, 124, 124, 135, 137, 137, 183, 236, 236, 287, 293, 302, 302], "ζ = 1/4*": [45, 55, 78, 79, 90, 105, 120, 123, 136, 136, 145, 175, 220, 230, 286, 294, 303, 303], "ζ = 1/2": [69, 87, 89, 94, 94, 109, 112, 115, 136, 138, 157, 171, 210, 223, 279, 298, 299, 304], "ζ = 3/4*": [54, 68, 69, 73, 101, 106, 118, 121, 133, 141, 149, 153, 221, 232, 281, 288, 302, 303], "ζ = 1": [41, 41, 55, 55, 98, 98, 117, 117, 132, 132, 144, 144, 237, 237, 285, 285, 303, 303]}, "(ζ, ζ, 0)": {"ζ = 0": [0, 0, 0, 66, 66, 113, 124, 124, 135, 137, 137, 183, 236, 236, 287, 293, 302, 302], "ζ = 1/8*": [31, 32, 64, 74, 82, 108, 121, 126, 134, 137, 140, 178, 229, 230, 287, 293, 299, 306], "ζ = 1/4": [55, 62, 82, 98, 99, 101, 119, 126, 137, 143, 149, 170, 214, 216, 286, 292, 293, 310], "ζ = 3/8*": [74, 84, 86, 89, 101, 103, 119, 123, 138, 146, 160, 166, 204, 205, 283, 285, 294, 310], "ζ = 1/2": [82, 82, 88, 88, 101, 101, 120, 120, 141, 141, 165, 165, 202, 202, 282, 282, 302, 302]}, "(0, 0, ζ)": {"ζ = 0": [0, 0, 0, 66, 66, 113, 124, 124, 135, 137, 137, 183, 236, 236, 287, 293, 302, 302], "ζ = 1/4*": [13, 13, 30, 64, 64, 114, 123, 123, 135, 136, 136, 179, 237, 237, 286, 292, 303, 303], "ζ = 1/2": [26, 26, 58, 61, 61, 113, 121, 121, 134, 134, 134, 170, 237, 237, 285, 290, 303, 303], "ζ = 3/4*": [36, 36, 57, 57, 82, 108, 118, 118, 132, 132, 135, 157, 237, 237, 284, 287, 303, 303], "ζ = 1": [41, 41, 55, 55, 98, 98, 117, 117, 132, 132, 144, 144, 237, 237, 285, 285, 303, 303]}}, "density_of_states": {"bin_width_cm-1": 20, "percent_of_modes": [0, 1, 3, 8, 15, 10, 16, 8, 6, 0, 7, 4, 0, 1, 14, 7]}, "mean_frequency_cm-1": 164, "mean_frequency_by_element_cm-1": {"La": 96, "Ni": 145, "Si": 250}, "debye_temperature_of_the_mean_frequency_K": 314, "widest_gap_cm-1": 42, "branch_groups": [{"branches": 12, "range_cm-1": [0, 183], "kinetic_energy_percent": {"La": 48, "Ni": 46}}, {"branches": 2, "range_cm-1": [202, 237], "kinetic_energy_percent": {"Si": 92}}, {"branches": 4, "range_cm-1": [279, 311], "kinetic_energy_percent": {"Si": 88}}], "zero_point_energy_meV_per_atom": 30.4, "vibrational_free_energy_meV_per_atom": {"50 K": 30, "100 K": 26, "200 K": 5, "298 K": -26, "600 K": -164, "1000 K": -407}, "vibrational_entropy_J_per_K_mol_atoms": {"50 K": 4.0, "100 K": 12.4, "200 K": 25.8, "298 K": 34.9, "600 K": 51.7, "1000 K": 64.3}, "isochoric_heat_capacity_J_per_K_mol_atoms": {"50 K": 8.1, "100 K": 16.2, "200 K": 21.8, "298 K": 23.4, "600 K": 24.6, "1000 K": 24.8}, "isochoric_specific_heat_at_298_K_J_per_g_K": 0.311, "mean_on_site_force_constant_N_per_m": {"La": 87, "Ni": 81, "Si": 110}, "rms_displacement_along_one_axis_at_298_K_Å": {"La": 0.093, "Ni": 0.096, "Si": 0.092}, "rms_displacement_along_one_axis_at_0_K_Å": {"La": 0.038, "Ni": 0.047, "Si": 0.053}, "rms_displacement_by_axis_at_298_K_Å": {"La": {"c": 0.093, "perpendicular to c": 0.093}, "Ni": {"c": 0.094, "perpendicular to c": 0.097}, "Si": {"c": 0.09, "perpendicular to c": 0.094}}}, "measured": ["Measured: Debye temperature 230 K (polycrystal, calorimetric, T³ term of the low-temperature heat capacity).", "Measured: Debye temperature 229 K (polycrystal, calorimetric, γT + βT³ fit of the normal-state heat capacity)."], "structure": {"cell": {"a": 4.193, "c": 13.943}, "sites": [["La", "4a", 0, 0, 0], ["Ni", "4a", 0, 0, 0.4097], ["Si", "4a", 0, 0, 0.5793]], "relaxed_in": "r²SCAN", "starting_structure": "a calculated one from the Materials Project"}, "ground_state": {"method": "r²SCAN", "program": "dft", "energy_above_hull_meV_per_atom": 26, "magnetic_order": "none"}, "notes_on_the_results": {"notes": ["The zone's boundary is listed only where a wave doubles the cell. The softest mode there has 79% of its kinetic energy on La and 14% on Ni, and moves the atoms mostly perpendicular to c. La moves furthest.", "The remaining notes are on the crystal's structure and ground state.", "The crystal lies 26 meV per atom above another structure of this formula, one from Alexandria in space group P2_13."]}, "run_times": {"this_property": ["r²SCAN single point (6 atoms, 1,024 k-points): 23 s on 4 vCPUs (AMD EPYC).", "r²SCAN single point, 57 runs: from 20 s (6 atoms, 1,024 k-points) to 3.1 min (24 atoms, 256 k-points) on 16 vCPUs, summing to 79 min.", "phonopy, phonon spectrum and thermal properties from given force constants (6 atoms): 3 s on 4 vCPUs (AMD EPYC).", "phonopy, phonon density of states from given force constants (6 atoms): 2 s on 4 vCPUs (AMD EPYC).", "phonopy, phonon dispersion from given force constants (6 atoms): 2 s on 4 vCPUs (AMD EPYC).", "Together these used 21 vCPU-hours."]}}